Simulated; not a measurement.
{"material": "amorphous Ge₁₅Te₅₀Se₃₅", "nominal_atomic_percent": {"Ge": 15.0, "Se": 35.0, "Te": 50.0}, "how_its_cells_were_made": "A learned potential (a NEP) cooled 6 melts of about 100 atoms (starting temperature 1200 K) at 0.7 K/ps, under 0.3 GPa, and another, PET-MAD, annealed them. VASP, in r²SCAN+rVV10 without spin, then relaxed each glass's atoms and volume at 0 K. The melts were cooled under a load, which was chosen to bring six trial glasses near their measured densities. So fast a quench leaves more disorder than a real glass has, and the composition may really crystallise or unmix.", "cell": "Number 4 of 5. One cell's values scatter about the glass's.", "atoms_in_the_cell": {"Ge": 15, "Se": 35, "Te": 50}, "structure": {"method": "A learned potential's quench, last relaxed in r²SCAN+rVV10 by our DFT code.", "cubic_cell_side_angstrom": 15.021, "positions_angstrom": {"Ge": [[6.61, 8.71, 3.31], [14.87, 7.44, 2.22], [7.95, 7.64, 14.96], [9.69, 10.11, 5.21], [4.11, 1.81, 2.64], [7.79, 4.39, 13.52], [2.57, 4.88, 1.38], [11.19, 12.49, 10.08], [5.26, 3.2, 14.59], [2.97, 13.66, 4.01], [11.49, 6.34, 10.74], [10.67, 9.26, 8.65], [10.12, 3.86, 8.47], [9.39, 0.34, 8.7], [10.83, 5.7, 14.21]], "Se": [[7.35, 6.63, 12.9], [11.73, 11.2, 4.54], [10.98, 10.98, 11.92], [2.24, 7.14, 2.1], [4.07, 4.14, 3.09], [10.05, 3.76, 13.13], [10.39, 2.09, 10.03], [12.38, 13.05, 14.89], [8.88, 9.37, 10.26], [6.03, 14.4, 12.57], [8.45, 3.45, 6.82], [12.56, 8.01, 9.44], [5.97, 7.79, 1.19], [8.92, 9.32, 3.09], [6.25, 2.95, 12.42], [3.63, 4.93, 14.27], [8.27, 11.62, 6.32], [2.08, 0.68, 3.12], [1.89, 12.01, 2.77], [12.77, 14.24, 10.38], [8.97, 9.73, 14.38], [13.98, 7.24, 0.03], [4.53, 1.11, 0.4], [7.36, 5.23, 3.87], [14.7, 9.8, 2.55], [0.82, 3.27, 1.42], [4.88, 10.36, 3.6], [10.05, 8.2, 6.61], [5.78, 1.06, 4.13], [11.22, 7.54, 12.8], [7.15, 3.97, 0.74], [9.04, 13.47, 10.09], [11.8, 11.29, 8.11], [9.41, 5.76, 9.74], [9.61, 6.34, 1.09]], "Te": [[12.33, 4.57, 7.27], [10.95, 14.97, 6.65], [5.77, 6.56, 8.63], [4.25, 9.22, 11.44], [2.17, 1.57, 12.97], [9.6, 4.93, 5.0], [11.62, 2.66, 3.15], [7.47, 11.39, 0.52], [2.03, 7.84, 6.02], [13.67, 2.2, 7.83], [0.42, 14.68, 13.98], [3.97, 13.73, 11.13], [6.95, 1.28, 8.85], [13.17, 11.33, 13.17], [2.34, 13.29, 6.51], [0.76, 11.0, 6.03], [3.85, 6.53, 10.7], [14.2, 7.65, 6.04], [4.59, 9.82, 6.08], [6.78, 9.09, 8.76], [13.57, 5.98, 3.92], [9.0, 0.08, 14.1], [11.72, 0.2, 13.67], [0.47, 5.95, 10.52], [5.56, 13.54, 3.58], [1.04, 12.19, 10.06], [2.32, 8.61, 13.35], [14.92, 3.39, 14.03], [0.17, 8.47, 11.62], [9.07, 14.45, 1.75], [3.57, 3.34, 6.99], [12.97, 4.96, 0.55], [5.82, 11.94, 13.38], [3.51, 12.16, 0.66], [13.0, 0.54, 2.13], [1.31, 2.1, 10.33], [13.88, 14.47, 4.52], [12.21, 10.17, 2.24], [6.05, 7.07, 5.23], [14.45, 13.79, 8.51], [0.11, 1.68, 5.57], [8.85, 13.91, 5.2], [8.97, 1.73, 3.24], [3.82, 3.21, 9.75], [1.46, 5.07, 6.78], [1.32, 9.79, 8.43], [13.2, 4.41, 11.21], [5.45, 14.54, 7.36], [1.54, 12.17, 13.76], [5.29, 12.44, 9.13]]}}, "density": {"method": "The volume that VASP's r²SCAN+rVV10 gave after the learned potential's quench.", "known_error": "It was about 4% under the measured density in 32 chalcogenide glasses and films.", "g_per_cm3": 5.01}, "thermal_conductivity": {"method": "Calculated by the harmonic theory of Allen and Feldman, in r²SCAN+rVV10 without spin, by our plane-wave PAW DFT code. That relaxed the cell's atoms again at its volume, to 0.003 eV/Å, and found its force constants by perturbation theory, at 300 eV and Γ. They were interpolated to 4×4×4 wavevectors, with the long-ranged forces of the Born charges. A mode's diffusivity sums its couplings to the others by the heat flux, and we gave that sum's delta function a Gaussian's standard deviation of 0.29 meV, which is four spacings of the lower half of the modes. The modes have Bose–Einstein statistics, and the structure is frozen at every temperature. Anharmonicity, the long free paths of sound waves, any electrons' heat and a film's interfaces are left out.", "known_error": "It usually reads low, and it failed its check on changes. For about 35 chalcogenide glasses and films at room temperature, it gave a median of about 0.75 of the measured value, and 0.6 to 1.15 for eight in ten. Most bulk selenides read about 0.7, as did Ge₂Sb₂Te₅, the best-measured film, while one laboratory's films and two Te-rich glasses mostly read high. It followed the changes among bulk Ge–Ga–Se glasses, but among like tellurides it did worse than assuming none. Other temperatures are unchecked, and many such glasses soften or crystallise below 600 K.", "at_300_k_w_per_m_k": 0.124, "along_x_y_and_z_at_300_k_w_per_m_k": [0.129, 0.125, 0.119], "by_temperature_w_per_m_k": {"100 K": 0.117, "150 K": 0.121, "200 K": 0.123, "250 K": 0.124, "300 K": 0.124, "400 K": 0.125, "500 K": 0.125, "600 K": 0.125}}, "dielectric_response": {"method": "Perturbation theory in r²SCAN+rVV10 by our DFT code, on one shifted k-point, with the ions' part from the harmonic modes at Γ. One soft mode can dominate that part in a cell.", "known_error": "These weren't checked against measurements, and defect levels in a quenched cell's gap can inflate them. In 99 chalcogenide cells the electronic constant was a median 6% above that of a method in VASP, and the static one 9%.", "electronic_dielectric_constant": 10.8, "static_dielectric_constant": 16.5, "mean_born_charges_e": {"Ge": 2.57, "Se": -1.35, "Te": 0.18}}, "notes_on_the_results": {"remarks": ["One melt gave no relaxation. The relaxation stalled."]}, "run_times": ["r²SCAN+rVV10 relaxation, perturbation theory with a field and Allen–Feldman sums in our DFT code (100 atoms): 2,989 s on 16 vCPUs (AMD EPYC)."]}